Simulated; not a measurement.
{"formula": "VPt", "space_group": "Pmma", "property": "Bader charges", "method": {"name": "r²SCAN, with Bader's analysis of the density", "program": "our DFT code", "known_error": "In our tests on over 100 crystals, our DFT code's and VASP's mean charges of an element differed by 0.01 e in the median, and by about 0.3 e at most, in perchlorates, where our DFT code's match a calculation with all the electrons."}, "notes": ["A Bader charge is not an oxidation state: in a salt it's usually smaller, and in an alloy it also counts how the atoms share the space.", "Our own script averages the atoms' charges, and gives any maximum of the density on a bond between two like atoms of a non-metal or metalloid to those atoms.", "Electrons between the atoms, as in an electride, count as an atom's unless the density has a maximum there.", "The values leave out spin–orbit coupling.", "The remaining notes are on the crystal's structure and ground state.", "r²SCAN can give a metal moments that are too large, or that the real one lacks, and can choose the wrong order."], "values": {"mean_charges_e": {"V": 1.18, "Pt": -1.18}, "mean_basin_volumes_Å3": {"V": 9.7, "Pt": 19.0}}, "structure": {"cell": {"a": 4.455, "b": 2.699, "c": 4.77}, "sites": [["V", "2e", 0.25, 0, 0.1724], ["Pt", "2f", 0.25, 0.5, 0.6766]], "relaxed_in": "r²SCAN", "starting_structure": "a calculated one from the Materials Project"}, "ground_state": {"method": "r²SCAN", "program": "our DFT code", "energy_above_hull_meV_per_atom": 0, "magnetic_order": "antiferromagnetic"}, "run_times": {"this_property": ["Our DFT code, r²SCAN single point with Bader charges (8 atoms, 768 k-points, spin-polarised): 20 s on 16 vCPUs (AMD EPYC)."]}}